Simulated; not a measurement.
{"formula": "GaAlN2", "space_group": "P3m1", "property": "point defect", "of": {"defect": "interstitial N"}, "method": {"name": "HSE06 supercell at one k-point, with the atoms held where r²SCAN left them after a search in PBEsol, and corrected for its size", "program": "VASP 6.6.1, with our DFT code for the band gap and the permittivities, and pydefect 0.10.1 for the correction", "known_error": "This sort of defect wasn't checked systematically, but donors' levels deeper than 0.1 eV were 0.3 eV from measured ones on average, and anion vacancies' 0.5 eV; it binds localised holes less deeply than our study in r²SCAN, by up to 2 eV in the widest gaps."}, "notes": ["Charges from +3 to −3 were calculated, in a supercell of 64 atoms whose images lie 9.8 Å apart. There, at one mean-value k-point, away from Γ, VASP relaxed 24 defect structures with PBEsol, and then, with r²SCAN, the best at each charge that the defect held. A relaxation stops, often at its first step in the second functional, once it is predicted to gain under 4 meV more in the first or 8 meV in the second, and that gain is counted. One that runs out of steps may have up to 50 meV left. The size correction (after Kumagai and Oba) uses a static permittivity of 8.6 to 9.7 by axis.", "VASP then ran HSE06 on six of the defect's structures and on the perfect cell, with the atoms held. Those are the states that were stable in r²SCAN or might become so, and the hybrid hasn't tested any other charge. The valence-band top is the perfect cell's highest level, moved by r²SCAN's step from its k-point to the true top, and the gap of 4.2 eV is HSE06's by our DFT code.", "Each charge's spin was chosen in PBEsol, at a k-point that splits degenerate levels, so a higher one may be the true one. Only its likeliest places were calculated, so a lower one may have been missed. Only the nearest neighbours are listed, so longer bonds may be left out.", "The remaining notes are on the crystal's structure and ground state.", "The gap in r²SCAN is typically 20 to 30% too narrow, by our tests."], "caution": "Some of these results are doubtful; see the notes after them.", "structure": {"cell": {"a": 3.143, "c": 5.093}, "sites": [["Ga", "1a", 0, 0, 0], ["Al", "1b", "1/3", "2/3", 0.498], ["N", "1a", 0, 0, 0.3851], ["N", "1b", "1/3", "2/3", 0.8698]], "relaxed_in": "r²SCAN", "starting_structure": "a calculated one from the Materials Project"}, "values": {"host_band_gap_eV": 4.21, "stable_charges": [2, 1, 0, -1], "transition_levels": [{"charges": "+2/+1", "above_valence_band_eV": 0.21, "below_conduction_band_eV": 4.0}, {"charges": "+1/0", "above_valence_band_eV": 2.04, "below_conduction_band_eV": 2.18}, {"charges": "0/-1", "above_valence_band_eV": 2.48, "below_conduction_band_eV": 1.73}]}, "ground_state": {"method": "r²SCAN", "program": "our DFT code", "energy_above_hull_meV_per_atom": 8, "magnetic_order": "none"}, "notes_on_the_results": {"notes": ["As the Fermi level rises through the gap, the defect's charge goes from +2 to +1, then 0, then −1. (+2/+1) lies 0.21 eV above the valence-band top and 4.00 eV below the conduction-band bottom. (+1/0) lies 2.04 eV above the valence-band top and 2.18 eV below the conduction-band bottom. (0/−1) lies 2.48 eV above the valence-band top and 1.73 eV below the conduction-band bottom.", "Counting from the valence-band top, the study from r²SCAN's energies, in the same gap, has (+2/+1) at 0.30 eV; (+1/0) unsettled at 1.96 eV; (0/−1) at 2.62 eV. That study's energy at a charge of 0 isn't plain r²SCAN's, whose self-interaction tends to spread a carrier. The trapped hole's energy is taken from its orbital, as calculated in the same structure without that carrier.", "At a charge of −1, it has 1 N at 1.55 Å and 2 Al at 1.77 to 1.89 Å, and one N atom has moved 0.8 Å away from it. At a charge of 0, with one unpaired electron and 86% of the atoms' spin on two N, it has 1 N at 1.40 Å, and one N atom has moved 0.7 Å away from it. At a charge of +1, with two unpaired electrons and 82% of the atoms' spin on two N, it has 1 N at 1.30 Å. At a charge of +2, with one unpaired electron and 61% of the atoms' spin on one N, it has 1 N at 1.21 Å.", "At a charge of +1, HSE06 leaves a force of 2.0 eV/Å, net of any in the perfect cell, on an atom, so that state might gain up to some tenths of an eV by relaxing. With self-interaction taken out, the study in r²SCAN traps a hole 2.62 eV from the valence-band top, at a charge of 0. Methods can differ by half an eV or more on such a carrier, even on one structure.", "That near the valence-band top, and at so high a charge, (+2/+1) may not lie in the gap at all, given the error of the correction for the cell's size.", "HSE06 often makes so wide a gap too narrow, by a few tenths of an eV or, in the widest, by over 2 eV, so levels may lie further from one edge or both than is given, and one just inside the true gap may be missed."]}, "run_times": {"this_property": ["Our DFT code, r²SCAN single point (4 atoms, 243 k-points): 3 s on 4 vCPUs (AMD EPYC 9R45).", "Our DFT code, HSE06 single point (4 atoms, 144 k-points): 5 s on 16 vCPUs (AMD EPYC).", "Our DFT code, r²SCAN single point with band energies (4 atoms, 450 k-points, bands at 4 k-points): 4 s on 4 vCPUs (AMD EPYC).", "Our DFT code, r²SCAN DFPT Γ-point phonons, permittivity and Born charges with their ground state (4 atoms, 243 k-points, further k-points of its own for the field's response): 25 s on 4 vCPUs (Intel Xeon Platinum 8259CL).", "pydefect, finite-size charge corrections, 37 runs: 2 to 3 s each on 4 vCPUs, summing to 80 s.", "Its runs, timed or not, include those on the perfect crystal, and the semilocal search for the defect's structures."]}}